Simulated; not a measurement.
{"formula": "Tl4AcNp3O12", "space_group": "C2/m", "property": "magnetic ground state among collinear orders", "method": {"name": "r²SCAN+U (U = 1 eV on Np)", "program": "dft", "known_error": "Our tests don't give its error for the magnetic order of a compound of Np or Pu, and it can choose the wrong order, or give one to a crystal that really has none."}, "notes": ["The moments are spins alone, and a site's is that within a sphere whose radius is about 0.4 of its atom's shortest bond.", "A label such as Np2 counts that element's sites, in the structure's order.", "The values with spin–orbit coupling rest on a further run, with no atom moved and the spins started along c. All the others leave it out. A small change in an actinide's spin doesn't show that the coupling matters little.", "The moments on neptunium are the spins alone, without the orbital moment, which opposes the spin and is usually as large or larger. The real moments on neptunium, and their order, may be quite different, or they may vanish.", "With spin–orbit coupling a gap in r²SCAN+U is usually too narrow, so it needn't be nearer the real one than the gap without.", "With a U, an order of the f orbitals can distort a crystal far more than it really does."], "caution": "Some of these results are doubtful; see the notes after them.", "values": {"magnetic_order": "antiferromagnetic", "kind_of_order_is_decided_in_this_method": true, "net_moment_μB_per_formula_unit": 0.0, "site_moments_μB": {"Np2": [1.03, -1.03], "Np1": [1.66, -1.66], "O3": [0.06, -0.06], "O4": [0.05, -0.05], "O2": [0.09, -0.09]}, "with_spin_orbit": {"sizes_of_spin_moments_μB": {"Np": {"from": 0.95, "to": 1.53}}}, "without_it_on_the_same_k_points": {"sizes_of_spin_moments_μB": {"Np": {"from": 1.03, "to": 1.66}}}, "list_of_orders_from_another_structure_or_filling": [{"order": "the ground state's order (spins opposed in 1/3 of the Np–Np pairs at 4.39 Å)", "energy_meV_per_magnetic_atom": -12.4}, {"order": "parallel spins", "energy_meV_per_magnetic_atom": 0}, {"order": "spins opposed in 2/3 of the Np–Np pairs at 4.39 Å", "energy_meV_per_magnetic_atom": 3.6}, {"order": "spins opposed in all of the Np–Np pairs at 4.39 Å", "energy_meV_per_magnetic_atom": 100}]}, "structure": {"cell": {"a": 8.773, "b": 12.455, "c": 7.609, "beta": 125.07}, "sites": [["Tl", "2a", 0, 0, 0], ["Tl", "2b", 0, 0.5, 0], ["Tl", "4f", 0.25, 0.25, 0.5], ["Ac", "2c", 0, 0, 0.5], ["Np", "2d", 0, 0.5, 0.5], ["Np", "4e", 0.25, 0.25, 0], ["O", "4g", 0, 0.2478, 0], ["O", "4i", 0.2755, 0, 0.4925], ["O", "8j", 0.129, 0.3692, 0.7618], ["O", "8j", 0.1407, 0.1382, 0.7762]], "relaxed_in": "r²SCAN+U (U = 1 eV on Np)", "starting_structure": "a calculated one from the Alexandria database"}, "ground_state": {"method": "r²SCAN+U", "program": "dft", "energy_above_hull_meV_per_atom": 36}, "notes_on_the_results": {"notes": ["By their coarse meshes of k-points, the list's energies can be several meV off.", "The runs in the list of orders had another structure, spin state or filling of the orbitals than the ground state, so their energies don't measure the coupling of its spins.", "The crystal's structure is within 0.1 Å of space group I4/mmm.", "The crystal's relaxation began in space group Im-3m with 20 atoms in the primitive cell, and didn't keep that symmetry.", "Spins are opposed in all of the Np2–Np2 pairs at 4.39 Å and in none of the Np1–Np2 pairs at 4.40 Å. The pairs that O bridges at over 140° are Np–O–Np at 4.39 Å (179°), all opposed; and Np–O–Np at 4.40 Å (179°), all parallel.", "This is the lowest state found from five collinear starts. The list's distances and energies, per Np, are from rougher runs with fewer k-points, on the structure to which parallel spins first relaxed. With the two compared states relaxed and with the full k-points, this state lies 4.0 meV per Np below parallel spins. The list leaves out the state without moments, which lies at +755. In the list, the states at 0, +3.6 and +100 are metals.", "Parallel spins gain 123 meV per Np by a distortion that changes the crystal's symmetry, to which an opposed order led, and the comparison allows for that. Much of that gain may come from another filling of the f orbitals, and not from the atoms' moves.", "The electrons with a U may settle in several states, and this is the lowest that a search found in this cell. The orbitals with a U have less symmetry than the starting structure, and the atoms were free to follow. A run that starts from free atoms' orbitals, with high parallel spins, ends instead in a metal. That lies 13 meV per atom above the lowest state that a search of the orbitals finds, with both on a starting guess that a learned potential had relaxed and DFT hadn't.", "The ground state's band edges weren't searched for again with spin–orbit coupling, so its gap with that may be too wide."]}}